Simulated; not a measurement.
{"formula": "Sr6PaO8", "space_group": "Fm-3m", "property": "electric field gradients and quadrupole couplings", "method": {"name": "r²SCAN", "program": "dft", "known_error": "In our tests on 74 crystals, none a known magnet or with a U, 83 quadrupole couplings lay typically 10% from the measured ones, but small ones can be far off, and in four salts with nearly degenerate d orbitals Fe's Mössbauer splittings were mostly 1.6 to 3 times too large."}, "notes": ["The gradients are for atoms at rest. Vzz is the tensor's principal value of largest size. A coupling is the size of eQVzz/h, for the isotope's tabulated quadrupole moment Q (Stone, IAEA, INDC(NDS)-0833, 2021). A site's number counts its element's sites in the structure's order.", "Spin–orbit coupling is left out, which can move the gradients at and beside Pa. In our tests it moved some heavy elements' by next to nothing, and Bi's in Bi₂Se₃ by over half.", "The gradients are those of the magnetic state, whose order, uneven filling of the orbitals or slight distortion can give a site a gradient or an asymmetry that the structure's symmetry forbids. Where it makes a site's atoms differ, the largest is given. An NQR line leaves out the hyperfine field of that order, which would split it.", "The remaining notes are on the crystal's structure and ground state.", "Few compounds of Pa have been made, so a missing competing phase is likelier than usual.", "A partly filled 5f shell has several states in r²SCAN, and a calculation can end in one that is up to 0.1 eV per atom above the lowest, with another gap and another ranking of the magnetic orders.", "r²SCAN puts the filled 5f levels of protactinium too high and the empty ones too low, so the real gap may be much wider than r²SCAN's, as it was by 1.5 to 2 eV in our tests of three dioxides.", "The ground state's two gaps alone don't show whether spin–orbit coupling has inverted the bands.", "r²SCAN can choose the wrong magnetic order, or give one to a crystal that really has none."], "caution": "The crystal's structure or ground state is in some doubt; see the notes after the results.", "structure": {"cell": {"a": 10.299}, "sites": [["Sr", "24d", 0, 0.25, 0.25], ["Pa", "4a", 0, 0, 0], ["O", "8c", 0.25, 0.25, 0.25], ["O", "24e", 0.2193, 0, 0]], "relaxed_in": "r²SCAN", "starting_structure": "a calculated one from the Alexandria database"}, "values": {"sites": {"Sr": {"Vzz_1e21_V_per_m2": 5.31, "asymmetry": 0.54, "isotope": "87Sr", "quadrupole_coupling_size_MHz": 39.1, "highest_NQR_line_MHz": 6.37}, "Pa": {"Vzz_1e21_V_per_m2": null}, "O1": {"Vzz_1e21_V_per_m2": 0.0}, "O2": {"Vzz_1e21_V_per_m2": -1.38, "asymmetry": 0.0, "Vzz_axis": "along ⟨100⟩ (towards a neighbouring Pa)", "isotope": "17O", "quadrupole_coupling_size_MHz": 0.856, "highest_NQR_line_MHz": 0.257}}}, "ground_state": {"method": "r²SCAN", "program": "dft", "energy_above_hull_meV_per_atom": 30, "magnetic_order": "antiferromagnetic", "kind_of_order_is_decided_in_this_method": false}, "notes_on_the_results": {"notes": ["In 10²¹ V/m², Vzz comes out as −0.03 (asymmetry 0.00) at Pa. That isn't given as a value, since the f shell may be partly filled, and this calculation can't be relied on for which of its orbitals are filled.", "By Löwdin's projections, O2's p orbital along the axis of Vzz holds 1.64 electrons, and the two across it 1.64 each on average. These counts move charge from anions to cations, so they compare only between sites with like neighbours, and to about 0.03 electron. In our tests an imbalance of under 0.2 electron followed the gradient poorly.", "The remaining notes are on the crystal's structure and ground state.", "The ground state's moments on protactinium are the spins alone, without the orbital moments that spin–orbit coupling brings. The real moments on protactinium, and their order, may be quite different, or they may vanish.", "The magnetic order is undecided, since the lowest states are too close to rank with confidence. The spins lie 7.3 Å or more apart and hardly couple, so they would be paramagnetic at all but the lowest temperatures.", "The gap depends on the order: in r²SCAN and on the same k-points, another state, with a net moment of 1.0 μB per formula unit, has a gap that is 0.13 eV narrower."]}, "run_times": {"this_property": ["r²SCAN single point with electric field gradients (30 atoms, 108 k-points, spin-polarised): 41 s on 16 vCPUs (Intel Xeon).", "r²SCAN single point (30 atoms, 108 k-points, spin-polarised): 26 s on 16 vCPUs (Intel Xeon).", "Together these used 18 vCPU-minutes."]}}